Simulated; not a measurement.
{"formula": "RbK2Mg2Cl7", "space_group": "I4/mmm", "property": "refractive index and optical absorption", "method": {"name": "r²SCAN+rVV10 by independent particles, moved to HSE06's gap, without excitons, local fields, phonons or spin–orbit coupling", "program": "dft", "known_error": "In our tests on 54 crystals with direct gaps over 1.2 eV, it missed the refractive index measured below the gap by 3% on average, while Abbe numbers were about a quarter too high, and absorption near the edge was often only half the measured."}, "notes": ["The onsets rest on HSE06's gap, which is too narrow in such halides, and leave out excitons, which lower a real edge and so take back part of that error. In our tests on five, that gap lay from 1.5 eV under the measured edge of absorption to 0.3 above it.", "The remaining notes are on the crystal's structure and ground state.", "The gap of a halide in r²SCAN+rVV10 is typically 25 to 35% too narrow, by our tests."], "values": {"refractive_index_at_long_wavelengths": 1.64, "electronic_permittivity": 2.7, "refractive_index_at_589_nm": 1.66, "birefringence_at_long_wavelengths": 0.0, "birefringence_at_589_nm": 0.0, "abbe_number": 51, "onset_of_direct_absorption_at_1_per_μm_eV": 6.54, "onset_above_band_gap_eV": 0.36, "onset_of_direct_absorption_at_10_per_μm_eV": 7.19, "direct_absorption_at_589_nm_per_μm": 0, "efficiency_of_an_ideal_solar_cell_0.5_μm_thick_by_direct_absorption_percent": 0.0}, "structure": {"cell": {"a": 4.938, "c": 25.345}, "sites": [["Rb", "2a", 0, 0, 0], ["K", "4e", 0, 0, 0.1824], ["Mg", "4e", 0, 0, 0.3998], ["Cl", "2b", 0, 0, 0.5], ["Cl", "4e", 0, 0, 0.303], ["Cl", "8g", 0, 0.5, 0.0973]], "relaxed_in": "r²SCAN+rVV10", "starting_structure": "a calculated one from the Alexandria database"}, "ground_state": {"method": "r²SCAN+rVV10", "program": "dft", "energy_above_hull_meV_per_atom": 7, "magnetic_order": "none"}, "notes_on_the_results": {"notes": ["Every transition is moved up by 0.62 eV, which makes the least direct gap 6.51 eV, as in HSE06. The band gap in HSE06 is 6.18 eV, and without phonons nothing is absorbed between the two.", "The transition across r²SCAN+rVV10's least direct gap, at Γ, is allowed: its Kane energy 2|p|²/m is 4.51 eV, as a mean over polarisations (6.8 across c and 0.00 along c). That is summed over the 2 transitions within about 0.03 eV of the lowest. Another strong transition lies only 0.07 eV higher, and isn't counted.", "The polarisations' onsets lie close together: their spread, from where one reaches 1 per μm to where all do, is 0.05 eV.", "Up to 14 eV, the mean ε₂, smoothed by 0.1 eV, has peaks of 5.2 at 10.0 eV and 3.2 at 13.1 eV."]}, "run_times": {"this_property": ["HSE06 single point with band energies (12 atoms, 25 k-points, bands at 5 k-points): 18 s on 16 vCPUs (Intel Xeon).", "r²SCAN+rVV10 single point with independent-particle optics (12 atoms, 64 k-points, 109 bands, k·p interpolation between the k-points): 1.9 min on 4 vCPUs (Intel Xeon).", "r²SCAN+rVV10 single point with independent-particle optics (12 atoms, 64 k-points, 1 k-point for the optics, 36 empty bands): 56 s on 4 vCPUs (Intel Xeon).", "Together these used 16 vCPU-minutes."]}}